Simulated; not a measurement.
{"formula": "TlMnAs3S6", "space_group": "P31c", "property": "relaxed structure and formation energy", "method": {"name": "r²SCAN", "program": "our DFT code", "known_error": "On compounds other than oxides and halides in our tests, it missed measured formation enthalpies by 0.06 eV per atom and volumes by 1.6% on average. Its competing phases and elements may have used one too. Put on one zero, their energies agreed within 0.13 meV per atom in nine of ten, but about one magnetic run in fifty ended in another state."}, "notes": ["The values with spin–orbit coupling rest on a further run, with no atom moved and the spins started along c. All the others leave it out. In our tests on six compounds, our DFT code and VASP differed by 0.01 eV per atom on average in the coupling's effect on the formation energy.", "The hull is built from a list of measured and predicted phases of these elements, in the same method. Most of those were relaxed by a learned potential and then loosely by DFT, which in a few left the potential's cell as it was.", "In our tests the cohesive energies of 22 transition metals missed by 0.4 eV per atom on average, and a compound carries its elements' errors in proportion.", "Without spin–orbit coupling, which lowers free atoms of Tl, Pb, Bi and Po, the cohesive energy is too high.", "A label such as S1 counts that element's sites, in the structure's order.", "Our list of phases has no other structure of this formula, so none was compared.", "Its gap is called direct or indirect in the zone of the magnetic cell, which is twice as large as the crystal's primitive cell and folds its bands.", "r²SCAN can choose the wrong magnetic order, or give one to a crystal that really has none."], "caution": "Some of these results are doubtful; see the notes after them.", "values": {"formation_energy_eV_per_atom": -0.397, "energy_above_hull_meV_per_atom": 4, "cohesive_energy_eV_per_atom": 3.27, "band_gap_eV": 1.6, "gap_is_direct": false, "least_direct_gap_eV": 1.63, "density_g_per_cm3": 4.14, "volume_Å3_per_atom": 24.69, "magnetic_order": "antiferromagnetic", "kind_of_order_is_decided_in_this_method": true, "net_moment_μB_per_formula_unit": 0.0, "formation_energy_with_spin_orbit_eV_per_atom": -0.382, "band_gap_with_spin_orbit_eV": 1.57, "dimensions_of_bonding": 3, "is_polar": true, "nearest_neighbours_Å": {"As–S": 2.23, "Mn–S": 2.6, "Tl–S": 3.2}, "neighbours": {"Tl": "9 S (3 at 3.20, 3 at 3.41 and 3 at 3.64 Å)", "Mn": "6 S (3 at 2.60 and 3 at 2.62 Å) [MnS₆ octahedron, angles 85 to 95°]", "As": "3 S (1 at 2.23, 1 at 2.31 and 1 at 2.32 Å) [AsS₃ trigonal pyramid]", "S1": "2 As at 2.31 and 2.32 Å (98° apart) and 2 Tl at 3.20 and 3.41 Å", "S2": "1 As at 2.23 Å, 2 Mn at 2.60 and 2.62 Å and 1 Tl at 3.64 Å"}, "shortest_distances_of_other_pairs_Å": {"Mn–Mn": 3.23, "Tl–As": 3.92}, "lowest_mixture_of_other_formulas": [{"formula": "As2S3", "space_group": "P2_1/c", "share_of_atoms": 0.455, "formation_energy_eV_per_atom": -0.168, "structure_is_from": "the Materials Project"}, {"formula": "TlAsS2", "space_group": "P2_1/c", "share_of_atoms": 0.364, "formation_energy_eV_per_atom": -0.332, "structure_is_from": "the Materials Project"}, {"formula": "MnS", "space_group": "F-43m", "share_of_atoms": 0.182, "formation_energy_eV_per_atom": -1.12, "structure_is_from": "the Materials Project"}], "energy_above_that_mixture_meV_per_atom": 4}, "measured": ["Measured at 294 K: a = 9.639 Å and c = 6.456 Å (Kasatkin et al., Journal of Geosciences, 2019; COD 1566237). The relaxed volume is 4.6% larger. In the measured cell, the relaxed fractional coordinates put every atom within 0.10 Å of its measured place.", "Measured: volume 23.61 Å³/atom (294 K, diffraction)."], "structure": {"cell": {"a": 9.848, "c": 6.467}, "sites": [["Tl", "2b", "1/3", "2/3", 0], ["Mn", "2a", 0, 0, 0.2302], ["As", "6c", 0.0784, 0.3686, 0.4336], ["S", "6c", 0.0344, 0.4966, 0.7033], ["S", "6c", 0.1163, 0.2402, 0.9823]], "relaxed_in": "r²SCAN", "before_relaxation": {"source": "a measured one from the Crystallography Open Database", "space_group": "P31c", "cell": {"a": 9.639, "c": 6.456}, "sites": [["Tl", "2b", "1/3", "2/3", 0], ["Mn", "2a", 0, 0, 0.2198], ["As", "6c", 0.0819, 0.3771, 0.4244], ["S", "6c", 0.0365, 0.5069, 0.6948], ["S", "6c", 0.1201, 0.2481, 0.9721]]}}, "notes_on_the_results": {"notes": ["DFT reaches this structure both by itself and after a learned potential has taken the relaxation's first steps. No distortion of lower symmetry was looked for, except any that an order of spins or orbitals brings, so the crystal may be unstable against one.", "Through its 9 S, Tl shares faces with 3 As, and corners with 6 Tl, 6 Mn and 6 As. Through its 6 S, Mn shares faces with 2 Mn, and corners with 6 Tl and 6 As. Through its 3 S, As shares a face with 1 Tl, and corners with 2 Tl, 2 Mn and 2 As (As–S–As 98°).", "The formation energy is relative to hcp Tl, antiferromagnetic δ-Mn (lower in r²SCAN than its usual form), black As (not its usual form) and orthorhombic S₈.", "The MnS in the mixture lies 45 meV per atom below its usual form, which is in space group Fm-3m (COD 9008675).", "Without a U, the gap in r²SCAN of a compound with moments on an open d shell can be several times too narrow."]}, "run_times": {"relaxation_and_ground_state": ["The learned potential PET-OMat, first guess at the structure, which DFT may not use (22 atoms): 8 s on 4 vCPUs (Intel Xeon).", "Our DFT code, r²SCAN single point, 4 runs (22 atoms, 24 k-points, spin-polarised): from 37 s (light settings) to 49 s on 4 vCPUs (AMD EPYC), summing to 2.9 min.", "Our DFT code, r²SCAN single point, 4 runs (44 atoms, 12 k-points, spin-polarised, light settings): 14 to 25 s each on 16 vCPUs (AMD EPYC), summing to 83 s.", "Our DFT code, r²SCAN relaxation, 5 runs (spin-polarised): from 18 s (22 atoms, 12 k-points, 6 steps) to 97 s (44 atoms, 40 k-points, 2 steps) on 16 vCPUs (AMD EPYC), summing to 4.4 min.", "Our DFT code, r²SCAN single point with band energies, 5 runs (44 atoms, spin-polarised): from 48 s (6 k-points, bands at 15 k-points) to 2.3 min (40 k-points, bands at 36 k-points) on 16 vCPUs (AMD EPYC), summing to 9.0 min.", "Our DFT code, r²SCAN+SOC single point with band energies (44 atoms, 6 k-points, bands at 15 k-points): 18 min on 16 vCPUs (AMD EPYC).", "Together these used 9.1 vCPU-hours."]}}